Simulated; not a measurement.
{"material": "HfN on β-Ga₂O₃(100)", "family": "contacts to zinc oxide and gallium oxide", "design": {"semiconductor": "beta-Ga2O3", "face": "(100)", "contact": "HfN"}, "name": "HfN on β-Ga₂O₃(100)", "semiconductor": "beta-Ga2O3", "semiconductor_face": "(100)", "contact": "HfN", "contact_structure": "rock salt", "contact_space_group": "Fm-3m", "spin": "none, so any magnetic order is left out", "terminating_element": null, "segregated_element": null, "method": "Periodic cells of alternating semiconductor and contact, each with two interfaces and its own orientation of the contact, which takes the strain. The learned potential PET-MAD chose each cell's endings and arrangement. The DFT code then relaxed all but the semiconductor's middle in r²SCAN (PAW, 480 eV). A barrier joins r²SCAN's Fermi level to the bulk's HSE06 band edges through the electrostatic potential in that middle. It and the interface energy are means of the cell's two interfaces. The interface energy is against the bulk semiconductor and the strained contact, whose strain energy is the learned potential's, at the chemical potentials given, which are in the middle of any range that is left free, and against the pure element for any added atoms. That with no reservoir has each cell at the potentials that favour it least, of those that the two crystals allow. A relaxation has settled once its forces are under 0.12 eV/Å and the next step promises under 0.03 eV, or once they are under 0.35 eV/Å and two steps have gained under 0.03 eV.", "check_against_measurements": {"summary": "This method failed its comparison with measurements on such contacts. Against published electron barriers of 28 contacts on ZnO and β-Ga₂O₃, it was 0.57 eV off (root mean square), and 0.28 eV too low on average. The difference between two contacts was 0.75 eV off, which is worse than the 0.25 eV of predicting none, as it makes barriers vary with the metal far more than measured ones do. Compounds and interface energies are unchecked. That comparison came before the search was made to favour stoichiometric faces, and a rerun of most of its cases was still worse than predicting none. The calculated gaps of ZnO and β-Ga₂O₃ are only 2.50 and 4.19 eV, against a measured 3.35 (as quoted in Allen's thesis, University of Canterbury, 2008) and 4.88 (as quoted by Mock et al., Physical Review B 96, 245205, 2017), so hole barriers are probably too low. So these values are this method's, and aren't known to be a real contact's.", "properties": {}}, "notes": ["every interface is clean and at 0 K; the search lets the outer 3 to 4 Å of each crystal mix, which for a reactive metal can take up most or all of the contact, as that may be only 11 Å thick", "the search is short and can miss the lowest arrangement, and the barriers have no image lowering or band bending", "the k-mesh is shifted to leave out the zone's centre, so states at a band's very edge aren't sampled; a negative barrier means that the Fermi level lies in the band, and its size is rough", "in choosing the cells, any more or less O than a stoichiometric face has was priced at whichever end of the semiconductor's range of chemical potentials favours it least"], "caution": "Some of these results are doubtful; see the notes after them.", "electron_barrier_eV": 0.03, "hole_barrier_eV": 4.16, "hse06_band_gap_eV": 4.19, "interface_energy_J_per_m2": -2.17, "interface_energy_with_no_reservoir_J_per_m2": -0.29, "values_are": "means over the cells", "cells_without_a_result": 0, "barrier_standard_error_eV": 0.22, "barrier_standard_error_is": "from the difference between a cell's two interfaces", "chemical_potentials_against_the_elements_eV": {"Ga": -2.61, "O": -1.74, "Hf": -1.88, "N": -1.88}, "cells": [{"contact_face": "(111)", "contact_strains_percent": [4.8, -5.1], "area_angstrom2": 35.3, "formula": "Ga34Hf20N20O56", "electron_barrier_eV": 0.07, "hole_barrier_eV": 4.12, "interface_energy_J_per_m2": -2.3, "rough_electron_barriers_at_the_semiconductors_upper_and_lower_faces_from_the_field_in_its_middle_eV": [0.28, -0.15], "k_mesh": [6, 4, 1], "largest_force_eV_per_angstrom": 0.072, "relaxation_settled": true, "thickest_mixed_layer_angstrom": 0.0, "contact_atoms": 40, "contact_atoms_over_3.6_angstrom_from_the_semiconductors": 24, "structure_from_the_learned_potential": {"lattice_angstrom": [[0.0, 5.808, 0.0], [-6.077, 0.0, 0.0], [1.564, -1.935, 41.257]], "species": ["Hf", "Hf", "Hf", "Hf", "N", "N", "N", "N", "Hf", "Hf", "Ga", "O", "O", "O", "O", "O", "O", "O", "O", "Ga", "Ga", "Ga", "Ga", "O", "O", "O", "O", "Ga", "Ga", "Ga", "Ga", "O", "O", "O", "O", "O", "O", "O", "O", "Ga", "Ga", "Ga", "Ga", "O", "O", "O", "O", "Ga", "Ga", "Ga", "Ga", "O", "O", "O", "O", "O", "O", "O", "O", "Ga", "Ga", "Ga", "Ga", "O", "O", "O", "O", "Ga", "Ga", "Ga", "Ga", "O", "O", "O", "O", "O", "O", "O", "O", "Ga", "Ga", "Ga", "Ga", "O", "O", "O", "O", "Ga", "Ga", "Ga", "Ga", "O", "O", "O", "O", "Ga", "O", "O", "O", "O", "Hf", "Hf", "N", "N", "N", "N", "Hf", "Hf", "Hf", "Hf", "N", "N", "N", "N", "Hf", "Hf", "Hf", "Hf", "N", "N", "N", "N", "Hf", "Hf", "Hf", "Hf", "N", "N", "N", "N"], "cartesian_positions_angstrom": [[-1.525, 0.313, -16.372], [-0.014, 3.282, -16.219], [-3.033, 3.281, -16.217], [-4.562, 0.47, -16.184], [-0.115, 1.432, -15.256], [-2.936, 1.432, -15.255], [-4.563, 4.373, -15.21], [-1.524, 4.335, -15.212], [-1.522, 1.481, -13.453], [-4.559, 4.572, -13.122], [-1.52, 4.395, -13.06], [-2.892, 5.748, -12.955], [-0.145, 5.748, -12.955], [-0.108, 3.038, -12.873], [-2.929, 3.037, -12.872], [-1.518, 1.557, -11.116], [-4.556, 4.279, -11.006], [-1.518, 4.201, -10.984], [-4.557, 1.65, -10.931], [-3.045, 2.844, -10.823], [-6.071, 2.843, -10.823], [-1.517, -0.004, -10.039], [-4.555, 0.068, -9.975], [-0.019, 0.051, -9.009], [-3.016, 0.051, -9.009], [-3.025, 2.906, -8.922], [-0.013, 2.905, -8.922], [-4.557, 2.923, -7.866], [-1.519, 2.928, -7.838], [-0.003, 5.747, -7.033], [-3.035, 5.747, -7.033], [-4.557, 4.544, -7.032], [-1.518, 4.541, -6.996], [-4.557, 1.338, -6.911], [-1.519, 1.34, -6.894], [-3.043, 0.152, -5.067], [0.006, 0.152, -5.067], [-3.038, 2.77, -4.931], [0.0, 2.77, -4.931], [-1.519, 1.561, -4.864], [-4.557, 1.561, -4.864], [-3.038, 4.38, -4.054], [0.0, 4.38, -4.054], [-1.519, 4.423, -3.02], [-4.557, 4.423, -3.02], [-1.519, 1.426, -2.931], [-4.557, 1.426, -2.931], [0.0, 1.469, -1.897], [-3.038, 1.469, -1.897], [-1.519, 4.288, -1.087], [-4.557, 4.288, -1.087], [0.0, 3.079, -1.02], [-3.038, 3.079, -1.02], [0.0, 5.69, -0.913], [-3.038, 5.69, -0.913], [-1.519, 4.504, 0.913], [-4.557, 4.504, 0.913], [-1.519, 1.308, 1.02], [-4.557, 1.308, 1.02], [0.0, 0.099, 1.087], [-3.038, 0.099, 1.087], [-1.519, 2.918, 1.897], [-4.557, 2.918, 1.897], [0.0, 2.961, 2.931], [-3.038, 2.961, 2.931], [0.0, 5.772, 3.02], [-3.038, 5.772, 3.02], [-4.557, 0.006, 4.054], [-1.519, 0.006, 4.054], [0.0, 2.826, 4.864], [-3.038, 2.826, 4.864], [-4.557, 1.616, 4.931], [-1.519, 1.616, 4.931], [-4.558, 4.234, 5.066], [-1.518, 4.23, 5.053], [-3.026, 3.044, 6.884], [-0.011, 3.042, 6.891], [-3.028, 5.634, 7.0], [-0.013, 5.636, 6.993], [-4.56, 4.444, 7.045], [-1.52, 4.427, 7.045], [-3.0, 1.453, 7.821], [-0.029, 1.447, 7.826], [-4.549, 1.484, 8.81], [-1.52, 1.475, 8.932], [-4.56, 4.329, 9.011], [-1.527, 4.308, 9.041], [-3.05, 4.432, 10.029], [-6.073, 4.279, 10.06], [-4.605, 1.38, 10.66], [-1.429, 1.348, 10.886], [-6.037, 2.663, 10.971], [-3.054, 0.235, 10.974], [-6.031, 0.096, 10.973], [-3.147, 2.806, 11.04], [-3.079, 2.742, 12.909], [-1.525, 1.773, 13.018], [-4.515, 1.589, 13.371], [-5.811, 4.343, 13.512], [-2.97, 4.386, 13.565], [-0.125, 2.603, 14.19], [-4.382, 5.526, 14.216], [-5.962, 0.41, 15.81], [-4.584, 3.255, 15.889], [-1.389, 3.151, 15.889], [-3.085, 0.29, 15.925], [-2.971, 4.204, 16.843], [-1.501, 1.294, 16.888], [-6.03, 4.349, 16.934], [-4.521, 1.437, 16.991], [-1.489, 5.169, 18.293], [-6.051, 2.251, 18.346], [-4.508, 5.139, 18.325], [-2.978, 2.287, 18.311], [-4.518, 3.264, 19.683], [-3.0, 0.334, 19.677], [-1.478, 3.254, 19.673], [-6.039, 0.347, 19.683], [-2.998, 4.268, 20.965], [-1.48, 1.374, 20.951], [-6.035, 4.274, 20.963], [-4.517, 1.369, 20.954], [-6.038, 2.378, 22.229], [-4.516, 5.303, 22.235], [-2.999, 2.39, 22.245], [-1.483, 5.304, 22.232], [-4.489, 3.372, 23.581], [-2.999, 0.46, 23.626], [-1.51, 3.375, 23.58], [-6.037, 0.511, 23.573]]}, "structure_relaxed_in_r2scan": {"lattice_angstrom": [[0.0, 5.808, 0.0], [-6.077, 0.0, 0.0], [1.55, -1.938, 41.123]], "species": ["Hf", "Hf", "Hf", "Hf", "N", "N", "N", "N", "Hf", "Hf", "Ga", "O", "O", "O", "O", "O", "O", "O", "O", "Ga", "Ga", "Ga", "Ga", "O", "O", "O", "O", "Ga", "Ga", "Ga", "Ga", "O", "O", "O", "O", "O", "O", "O", "O", "Ga", "Ga", "Ga", "Ga", "O", "O", "O", "O", "Ga", "Ga", "Ga", "Ga", "O", "O", "O", "O", "O", "O", "O", "O", "Ga", "Ga", "Ga", "Ga", "O", "O", "O", "O", "Ga", "Ga", "Ga", "Ga", "O", "O", "O", "O", "O", "O", "O", "O", "Ga", "Ga", "Ga", "Ga", "O", "O", "O", "O", "Ga", "Ga", "Ga", "Ga", "O", "O", "O", "O", "Ga", "O", "O", "O", "O", "Hf", "Hf", "N", "N", "N", "N", "Hf", "Hf", "Hf", "Hf", "N", "N", "N", "N", "Hf", "Hf", "Hf", "Hf", "N", "N", "N", "N", "Hf", "Hf", "Hf", "Hf", "N", "N", "N", "N"], "cartesian_positions_angstrom": [[-1.518, 0.326, -16.369], [-0.004, 3.259, -16.198], [-3.031, 3.257, -16.202], [-4.556, 0.44, -16.18], [-0.108, 1.414, -15.213], [-2.929, 1.417, -15.211], [-4.556, 4.363, -15.17], [-1.519, 4.308, -15.154], [-1.521, 1.486, -13.469], [-4.558, 4.602, -13.124], [-1.519, 4.4, -13.124], [-2.885, 5.752, -12.908], [-0.153, 5.752, -12.909], [-0.107, 3.044, -12.82], [-2.931, 3.045, -12.819], [-1.519, 1.574, -11.042], [-4.558, 4.28, -10.955], [-1.52, 4.199, -10.908], [-4.558, 1.668, -10.871], [-3.038, 2.866, -10.829], [-6.078, 2.866, -10.83], [-1.52, 0.006, -10.028], [-4.558, 0.072, -9.969], [-0.016, 0.055, -8.97], [-3.023, 0.054, -8.97], [-3.029, 2.91, -8.888], [-0.01, 2.91, -8.888], [-4.558, 2.929, -7.864], [-1.519, 2.937, -7.841], [-0.002, 5.746, -7.034], [-3.036, 5.746, -7.034], [-4.558, 4.538, -6.978], [-1.519, 4.538, -6.95], [-4.557, 1.342, -6.88], [-1.519, 1.344, -6.869], [-3.042, 0.16, -5.039], [0.003, 0.16, -5.039], [-3.038, 2.77, -4.931], [0.0, 2.77, -4.931], [-1.519, 1.561, -4.864], [-4.557, 1.561, -4.864], [-3.038, 4.38, -4.054], [0.0, 4.38, -4.054], [-1.519, 4.423, -3.02], [-4.557, 4.423, -3.02], [-1.519, 1.426, -2.931], [-4.557, 1.426, -2.931], [0.0, 1.469, -1.897], [-3.038, 1.469, -1.897], [-1.519, 4.288, -1.087], [-4.557, 4.288, -1.087], [0.0, 3.079, -1.02], [-3.038, 3.079, -1.02], [0.0, 5.69, -0.913], [-3.038, 5.69, -0.913], [-1.519, 4.504, 0.913], [-4.557, 4.504, 0.913], [-1.519, 1.308, 1.02], [-4.557, 1.308, 1.02], [0.0, 0.099, 1.087], [-3.038, 0.099, 1.087], [-1.519, 2.918, 1.897], [-4.557, 2.918, 1.897], [0.0, 2.961, 2.931], [-3.038, 2.961, 2.931], [0.0, 5.772, 3.02], [-3.038, 5.772, 3.02], [-4.557, 0.006, 4.054], [-1.519, 0.006, 4.054], [0.0, 2.826, 4.864], [-3.038, 2.826, 4.864], [-4.557, 1.616, 4.931], [-1.519, 1.616, 4.931], [-4.559, 4.225, 5.037], [-1.516, 4.221, 5.024], [-3.027, 3.043, 6.864], [-0.008, 3.044, 6.872], [-3.025, 5.642, 6.957], [-0.011, 5.643, 6.966], [-4.556, 4.449, 7.046], [-1.518, 4.43, 7.05], [-2.999, 1.447, 7.828], [-0.029, 1.447, 7.842], [-4.545, 1.482, 8.797], [-1.522, 1.476, 8.915], [-4.553, 4.332, 8.982], [-1.529, 4.314, 9.013], [-3.049, 4.418, 10.03], [-6.071, 4.293, 10.044], [-4.594, 1.392, 10.67], [-1.428, 1.358, 10.932], [-6.032, 2.668, 10.9], [-3.049, 0.238, 10.916], [-6.027, 0.111, 10.923], [-3.148, 2.799, 11.012], [-3.085, 2.734, 12.919], [-1.512, 1.783, 12.926], [-4.52, 1.567, 13.296], [-5.825, 4.333, 13.45], [-2.991, 4.414, 13.452], [-0.125, 2.622, 14.182], [-4.399, 5.51, 14.191], [-5.974, 0.431, 15.756], [-4.585, 3.287, 15.793], [-1.398, 3.16, 15.824], [-3.094, 0.296, 15.862], [-2.979, 4.238, 16.814], [-1.514, 1.314, 16.845], [-6.041, 4.35, 16.914], [-4.526, 1.455, 16.93], [-1.494, 5.194, 18.207], [-6.055, 2.267, 18.262], [-4.517, 5.157, 18.246], [-2.992, 2.306, 18.217], [-4.525, 3.27, 19.633], [-3.006, 0.347, 19.612], [-1.481, 3.262, 19.611], [-6.045, 0.363, 19.63], [-3.001, 4.262, 20.888], [-1.503, 1.376, 20.885], [-6.048, 4.266, 20.873], [-4.508, 1.362, 20.881], [-6.042, 2.36, 22.127], [-4.527, 5.282, 22.134], [-3.008, 2.369, 22.156], [-1.485, 5.278, 22.133], [-4.497, 3.333, 23.52], [-3.007, 0.429, 23.567], [-1.515, 3.343, 23.52], [-6.044, 0.488, 23.504]]}}, {"contact_face": "(111)", "contact_strains_percent": [4.8, -5.1], "area_angstrom2": 35.3, "formula": "Ga29Hf20N20O48", "electron_barrier_eV": -0.01, "hole_barrier_eV": 4.2, "interface_energy_J_per_m2": -2.03, "rough_electron_barriers_at_the_semiconductors_upper_and_lower_faces_from_the_field_in_its_middle_eV": [0.36, -0.39], "k_mesh": [6, 4, 1], "largest_force_eV_per_angstrom": 0.038, "relaxation_settled": true, "thickest_mixed_layer_angstrom": 0.0, "contact_atoms": 40, "contact_atoms_over_3.6_angstrom_from_the_semiconductors": 26, "structure_from_the_learned_potential": {"lattice_angstrom": [[0.0, 5.808, 0.0], [-6.077, 0.0, 0.0], [-2.006, 1.666, 37.131]], "species": ["Hf", "Hf", "Hf", "Hf", "N", "N", "N", "N", "Hf", "Hf", "O", "O", "O", "O", "Ga", "Ga", "O", "Ga", "Ga", "O", "O", "O", "O", "O", "O", "O", "Ga", "Ga", "Ga", "Ga", "O", "O", "O", "O", "Ga", "Ga", "Ga", "Ga", "O", "O", "O", "O", "O", "O", "O", "O", "Ga", "Ga", "Ga", "Ga", "O", "O", "O", "O", "Ga", "Ga", "Ga", "Ga", "O", "O", "O", "O", "O", "O", "O", "O", "Ga", "Ga", "Ga", "Ga", "O", "O", "O", "O", "Ga", "Ga", "Ga", "Ga", "O", "O", "O", "O", "O", "O", "O", "O", "Ga", "Hf", "Hf", "N", "N", "N", "N", "Hf", "Hf", "Hf", "Hf", "N", "N", "N", "N", "Hf", "Hf", "Hf", "Hf", "N", "N", "N", "N", "Hf", "Hf", "Hf", "Hf", "N", "N", "N", "N"], "cartesian_positions_angstrom": [[-5.584, 0.103, -12.948], [-2.569, 0.113, -12.934], [-4.073, 2.924, -12.706], [-1.039, 3.183, -12.711], [-4.083, 4.871, -11.748], [-2.454, 1.933, -11.736], [-5.677, 1.914, -11.731], [-1.04, 5.092, -11.686], [-1.004, 1.009, -10.387], [-4.105, 4.933, -9.735], [-5.796, 0.015, -9.098], [-2.701, 0.3, -9.104], [-0.271, 2.703, -8.99], [-3.297, 3.129, -8.992], [-1.748, 2.986, -7.907], [-4.819, 2.778, -7.92], [-4.56, 4.53, -7.271], [-6.072, 5.744, -7.102], [-2.972, 0.021, -7.043], [-1.528, 4.574, -7.053], [-4.552, 1.294, -6.919], [-1.551, 1.407, -6.906], [-3.06, 0.138, -5.101], [-0.002, 0.131, -5.132], [-3.038, 2.77, -4.931], [0.0, 2.77, -4.931], [-1.519, 1.561, -4.864], [-4.557, 1.561, -4.864], [-3.038, 4.38, -4.054], [0.0, 4.38, -4.054], [-1.519, 4.423, -3.02], [-4.557, 4.423, -3.02], [-1.519, 1.426, -2.931], [-4.557, 1.426, -2.931], [0.0, 1.469, -1.897], [-3.038, 1.469, -1.897], [-1.519, 4.288, -1.087], [-4.557, 4.288, -1.087], [0.0, 3.079, -1.02], [-3.038, 3.079, -1.02], [0.0, 5.69, -0.913], [-3.038, 5.69, -0.913], [-1.519, 4.504, 0.913], [-4.557, 4.504, 0.913], [-1.519, 1.308, 1.02], [-4.557, 1.308, 1.02], [0.0, 0.099, 1.087], [-3.038, 0.099, 1.087], [-1.519, 2.918, 1.897], [-4.557, 2.918, 1.897], [0.0, 2.961, 2.931], [-3.038, 2.961, 2.931], [0.0, 5.772, 3.02], [-3.038, 5.772, 3.02], [-4.557, 0.006, 4.054], [-1.519, 0.006, 4.054], [0.0, 2.826, 4.864], [-3.038, 2.826, 4.864], [-4.557, 1.616, 4.931], [-1.519, 1.616, 4.931], [-4.562, 4.234, 5.066], [-1.515, 4.234, 5.066], [-3.038, 3.049, 6.893], [0.0, 3.044, 6.91], [-3.039, 5.656, 6.995], [-0.001, 5.648, 7.038], [-1.524, 4.448, 7.031], [-4.555, 4.448, 7.031], [-3.037, 1.463, 7.838], [-6.075, 1.462, 7.868], [-4.542, 1.486, 8.923], [-1.532, 1.486, 8.923], [-1.54, 4.329, 9.008], [-4.538, 4.329, 9.008], [-0.0, 4.403, 9.971], [-3.039, 4.327, 10.041], [-4.564, 1.381, 10.821], [-1.514, 1.381, 10.822], [-0.0, 0.182, 10.909], [-3.039, 2.731, 11.0], [0.0, 2.809, 11.017], [-3.038, 0.087, 11.102], [-1.627, 1.564, 12.875], [-4.449, 1.563, 12.875], [-1.664, 4.278, 12.958], [-4.412, 4.278, 12.959], [-3.039, 2.924, 13.067], [-0.002, 3.102, 13.126], [-3.041, 5.818, 13.458], [-3.041, 2.867, 15.212], [-0.004, 2.903, 15.214], [-4.453, 5.77, 15.259], [-1.632, 5.771, 15.26], [-0.003, 4.805, 16.187], [-4.55, 1.811, 16.219], [-1.532, 1.81, 16.221], [-3.042, 4.652, 16.376], [-1.492, 3.837, 17.682], [-3.041, 0.976, 17.689], [-4.589, 3.838, 17.682], [-0.002, 0.926, 17.635], [-4.565, 5.773, 19.03], [-0.004, 2.854, 19.016], [-1.52, 5.772, 19.029], [-3.043, 2.841, 19.035], [-0.003, 4.732, 20.287], [-1.523, 1.835, 20.307], [-3.041, 4.735, 20.288], [-4.56, 1.836, 20.308], [-3.043, 0.794, 21.585], [-4.559, 3.736, 21.599], [-0.004, 0.792, 21.594], [-1.526, 3.736, 21.598], [-4.563, 5.593, 22.989], [-0.003, 2.78, 22.93], [-1.518, 5.588, 22.985], [-3.042, 2.727, 22.889]]}, "structure_relaxed_in_r2scan": {"lattice_angstrom": [[0.0, 5.808, 0.0], [-6.077, 0.0, 0.0], [-2.027, 1.66, 37.008]], "species": ["Hf", "Hf", "Hf", "Hf", "N", "N", "N", "N", "Hf", "Hf", "O", "O", "O", "O", "Ga", "Ga", "O", "Ga", "Ga", "O", "O", "O", "O", "O", "O", "O", "Ga", "Ga", "Ga", "Ga", "O", "O", "O", "O", "Ga", "Ga", "Ga", "Ga", "O", "O", "O", "O", "O", "O", "O", "O", "Ga", "Ga", "Ga", "Ga", "O", "O", "O", "O", "Ga", "Ga", "Ga", "Ga", "O", "O", "O", "O", "O", "O", "O", "O", "Ga", "Ga", "Ga", "Ga", "O", "O", "O", "O", "Ga", "Ga", "Ga", "Ga", "O", "O", "O", "O", "O", "O", "O", "O", "Ga", "Hf", "Hf", "N", "N", "N", "N", "Hf", "Hf", "Hf", "Hf", "N", "N", "N", "N", "Hf", "Hf", "Hf", "Hf", "N", "N", "N", "N", "Hf", "Hf", "Hf", "Hf", "N", "N", "N", "N"], "cartesian_positions_angstrom": [[-5.554, 0.091, -12.909], [-2.547, 0.096, -12.891], [-4.044, 2.903, -12.688], [-1.012, 3.167, -12.706], [-4.056, 4.883, -11.707], [-2.436, 1.952, -11.663], [-5.652, 1.926, -11.656], [-1.014, 5.09, -11.636], [-0.988, 1.006, -10.404], [-4.14, 4.898, -9.722], [-5.803, 0.006, -9.017], [-2.756, 0.259, -9.021], [-0.219, 2.742, -8.913], [-3.284, 3.139, -8.91], [-1.716, 3.0, -7.881], [-4.79, 2.796, -7.838], [-4.556, 4.52, -7.112], [-6.07, 5.733, -7.094], [-2.978, 0.007, -7.054], [-1.522, 4.566, -6.961], [-4.555, 1.297, -6.846], [-1.552, 1.402, -6.866], [-3.05, 0.154, -5.046], [-0.008, 0.15, -5.064], [-3.038, 2.77, -4.931], [0.0, 2.77, -4.931], [-1.519, 1.561, -4.864], [-4.557, 1.561, -4.864], [-3.038, 4.38, -4.054], [0.0, 4.38, -4.054], [-1.519, 4.423, -3.02], [-4.557, 4.423, -3.02], [-1.519, 1.426, -2.931], [-4.557, 1.426, -2.931], [0.0, 1.469, -1.897], [-3.038, 1.469, -1.897], [-1.519, 4.288, -1.087], [-4.557, 4.288, -1.087], [0.0, 3.079, -1.02], [-3.038, 3.079, -1.02], [0.0, 5.69, -0.913], [-3.038, 5.69, -0.913], [-1.519, 4.504, 0.913], [-4.557, 4.504, 0.913], [-1.519, 1.308, 1.02], [-4.557, 1.308, 1.02], [0.0, 0.099, 1.087], [-3.038, 0.099, 1.087], [-1.519, 2.918, 1.897], [-4.557, 2.918, 1.897], [0.0, 2.961, 2.931], [-3.038, 2.961, 2.931], [0.0, 5.772, 3.02], [-3.038, 5.772, 3.02], [-4.557, 0.006, 4.054], [-1.519, 0.006, 4.054], [0.0, 2.826, 4.864], [-3.038, 2.826, 4.864], [-4.557, 1.616, 4.931], [-1.519, 1.616, 4.931], [-4.56, 4.224, 5.03], [-1.517, 4.224, 5.03], [-3.038, 3.052, 6.86], [-0.0, 3.045, 6.873], [-3.038, 5.665, 6.943], [-0.0, 5.658, 6.966], [-1.522, 4.453, 7.035], [-4.555, 4.453, 7.035], [-3.038, 1.461, 7.841], [-6.077, 1.455, 7.864], [-4.548, 1.483, 8.884], [-1.529, 1.483, 8.884], [-1.534, 4.337, 8.966], [-4.543, 4.337, 8.966], [-0.0, 4.396, 9.97], [-3.038, 4.332, 10.029], [-4.557, 1.397, 10.833], [-1.52, 1.397, 10.833], [-0.0, 0.195, 10.848], [-3.039, 2.725, 10.919], [-0.0, 2.803, 10.965], [-3.039, 0.101, 11.018], [-1.626, 1.564, 12.819], [-4.451, 1.564, 12.818], [-1.674, 4.278, 12.91], [-4.403, 4.278, 12.909], [-3.039, 2.923, 13.127], [-0.0, 3.132, 13.139], [-3.039, 5.818, 13.478], [-3.039, 2.827, 15.146], [-0.0, 2.886, 15.175], [-4.454, 5.745, 15.216], [-1.624, 5.745, 15.217], [-0.001, 4.805, 16.2], [-4.551, 1.811, 16.213], [-1.527, 1.812, 16.214], [-3.039, 4.69, 16.378], [-1.496, 3.771, 17.612], [-3.04, 0.926, 17.633], [-4.582, 3.773, 17.613], [-0.001, 0.888, 17.576], [-4.556, 5.714, 18.981], [-0.002, 2.786, 18.951], [-1.523, 5.712, 18.98], [-3.038, 2.806, 18.99], [0.0, 4.711, 20.243], [-1.509, 1.825, 20.234], [-3.04, 4.699, 20.255], [-4.568, 1.827, 20.234], [-3.038, 0.802, 21.493], [-4.553, 3.74, 21.549], [0.0, 0.824, 21.546], [-1.524, 3.742, 21.549], [-4.557, 5.598, 22.917], [-0.001, 2.783, 22.882], [-1.52, 5.593, 22.913], [-3.041, 2.715, 22.831]]}}], "notes_on_the_results": {"notes": ["in cells 1 and 2 one or more of the contact's atoms have at least four O neighbours, as in their oxide, which the mixed layer's thickness can miss; the barrier is that of this reacted interface", "in cells 1 and 2 the two interfaces together hold much more O than the semiconductor's formula gives, as the search could add and remove atoms; a real contact with less O to draw on could have another barrier", "at electron barriers under 0.31 eV the Fermi level is inside r²SCAN's own conduction band, whose electrons may hold the barrier up", "a negative interface energy may mean that the two crystals gain by reacting, or may come from where a free chemical potential was put in its range. The barrier is that of the arrangements found, and another search could give a different one", "the search could add or remove atoms at the chemical potentials given, as if from a reservoir, and the interface energy includes what that gained; had the two crystals been their only source, with pure elements left over, the same cells would give −0.29 J/m², or less if those elements reacted in turn", "the valence edge is the highest level on the k-mesh, without spin–orbit coupling, so the gap and the hole barrier may be a little over this method's converged values"]}, "run_times": ["structure search with the learned potential PET-MAD, 2 runs (117 to 130 atoms): 636 to 985 s each on 16 vCPUs (AMD EPYC).", "r²SCAN relaxation, 2 runs (117 to 130 atoms): 139 to 265 s each on 16 vCPUs (AMD EPYC).", "r²SCAN single point (130 atoms): 374 s on 16 vCPUs (AMD EPYC).", "r²SCAN single point (117 atoms): 268 s on 16 vCPUs (AMD EPYC)."]}